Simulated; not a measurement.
{"formula": "La2MgPtO6", "space_group": "P2_1/c", "property": "point defect", "of": {"defect": "O vacancy", "site": ["O", "4e", 0.3372, 0.2129, 0.0446]}, "method": {"name": "r²SCAN supercell at one k-point, searched from several starting structures in PBEsol, corrected for its size, and set against HSE06's band edges", "program": "VASP 6.6.1, with our DFT code for the band edges and the permittivity, and pydefect 0.10.1 for the correction", "known_error": "Seven anion vacancies' levels were 0.6 eV from measured ones on average; formation energies were 0.5 eV off for Schottky and Frenkel pairs, nearly all in halides, and a like calculation of neutral oxygen vacancies was 0.8 eV off."}, "notes": ["O₂ is taken as no richer than at 1000 K and 1 bar, and all else is at 0 K.", "The remaining notes are on the crystal's structure and ground state.", "In our tests on compounds of Rh, Ir, Pd, Pt or Au with oxygen or a halogen, the gap in r²SCAN was typically 30 to 50% narrower than HSE06's, which may itself be too wide."], "caution": "Some of these results are doubtful; see the notes after them.", "values": {"host_band_gap_eV": 3.9, "stable_charges": [2, 1, 0], "further_charges_may_be_stable": true, "transition_levels": [{"charges": "+2/+1", "above_valence_band_eV": 0.46, "below_conduction_band_eV": 3.44}, {"charges": "+1/0", "above_valence_band_eV": 1.15, "below_conduction_band_eV": 2.75}], "formation_energy_with_fermi_level_at_valence_band_top_eV": {"+2": 0.13, "+1": 0.6, "0": 1.75}, "formation_energy_with_fermi_level_in_mid_gap_eV": 1.75, "growth_for_these_energies": {"favours_the_defect": "most", "chemical_potentials_from_elements_at_0_K_eV": {"O": -1.58}, "in_equilibrium_with": ["elemental Pt", "solid MgO from the Materials Project", "solid La₄PtO₇ (structure by analogy)"]}, "opposite_growth": {"chemical_potentials_from_elements_at_0_K_eV": {"O": -1.1}, "in_equilibrium_with": ["O₂ gas at 1000 K and 1 bar"], "adds_to_formation_energy_eV": 0.48}, "unpaired_electrons": {"+2": 0, "+1": 1, "0": 0}, "capture_of_a_carrier": {"charge_before": 1, "captures": "electron", "zero_phonon_line_eV": 2.75, "relaxation_energy_eV": 0.93, "mean_phonon_energy_meV": 46, "huang_rhys_factor": 20.2, "classical_barrier_to_nonradiative_capture_eV": 0.88, "emission_peak_if_radiative_eV": 1.82, "emission_width_at_300_K_eV": 0.58}}, "structure": {"cell": {"a": 5.589, "b": 5.642, "c": 9.692, "beta": 125.23}, "sites": [["La", "4e", 0.2589, 0.0414, 0.7498], ["Mg", "2a", 0, 0, 0], ["Pt", "2d", 0.5, 0, 0.5], ["O", "4e", 0.1695, 0.0187, 0.2519], ["O", "4e", 0.2567, 0.7087, 0.0443], ["O", "4e", 0.3372, 0.2129, 0.0446]], "relaxed_in": "r²SCAN", "starting_structure": "a calculated one from the Open Quantum Materials Database"}, "ground_state": {"method": "r²SCAN", "program": "our DFT code", "energy_above_hull_meV_per_atom": 0, "magnetic_order": "none"}, "notes_on_the_results": {"notes": ["Charges from +2 to 0 were calculated, in a supercell of 80 atoms whose images lie 11.2 Å apart. There, at one mean-value k-point, away from Γ, VASP relaxed eight defect structures with PBEsol, and then, with r²SCAN, the best at each charge that the defect held. A relaxation stops, often at its first step in the second functional, once it is predicted to gain under 4 meV more in the first or 8 meV in the second, and that gain is counted. One that runs out of steps may have up to 50 meV left. The size correction (after Kumagai and Oba) uses a static permittivity of 18.6 to 19.2 by axis. Of three sites it is on the one that is lowest at a charge of +2, by 0.02 and 0.05 eV in PBEsol. Its other charges were started only there, and on another site its levels may differ.", "Aligned by the mean electrostatic potential, HSE06's valence-band top lies 0.86 eV below r²SCAN's, and its conduction-band bottom 0.48 eV above r²SCAN's, whose gap is 2.56 eV with the supercell's settings. These values leave out spin–orbit coupling, which narrows the ground state's gap by 0.09 eV. Unless it is said below, a deep level stays put while those edges move, so its depth changes by that edge's shift.", "At a charge of +2, its nearest Pt (at first 2.02 Å away) moves by under 0.05 Å on average, its nearest Mg (at first 2.06 Å away) moves about 0.15 Å outwards, and its nearest La (at first 2.44 Å away) moves about 0.15 Å outwards. At a charge of +1, with one unpaired electron and 82% of the atoms' spin on one Pt and one O, its nearest Pt (at first 2.02 Å away) moves about 0.1 Å inwards, its nearest Mg (at first 2.06 Å away) moves about 0.15 Å outwards, and its nearest La (at first 2.44 Å away) moves about 0.1 Å outwards. At a charge of 0, its nearest Pt (at first 2.02 Å away) moves about 0.35 Å inwards, its nearest Mg (at first 2.06 Å away) moves about 0.15 Å outwards, and its nearest La (at first 2.44 Å away) moves by under 0.05 Å on average.", "At a charge of +1 the defect can capture an electron from the conduction-band bottom, which frees 2.75 eV. The atoms then move, by 4.2 amu^½ Å in mass-weighted distance, and give 0.93 eV to phonons, so the emission peaks at 1.82 eV. Of that relaxation, 0.27 eV is the correction for the cell's size, mostly for the ions' polarisation beyond it. The motion and its forces are only those within the cell. By the forces that set off that motion, the phonons' mean energy is 46 meV, and so the Huang–Rhys factor is 20. That makes the band 0.49 eV wide at half its height in the cold, and 0.58 eV at 300 K. The two states' parabolas cross 0.88 eV up, which is the classical barrier to capture without light. Any error in HSE06's gap passes into these energies. Stiff modes rule the phonons' mean energy, so the Huang–Rhys factor is a lower bound. The electron is taken from its band's edge, though by this method it first traps itself in this crystal, by 0.91 eV, which would lower the zero-phonon line by as much. In our tests in GaN, this method's emission peaks were 0.15 to 0.9 eV too low.", "No run was made at a negative charge, since the search stops where PBEsol shows no level of the defect's own for more electrons, so such a state isn't ruled out.", "The level (+2/+1) lies inside r²SCAN's own valence band, and would leave the gap if it moved with that edge to HSE06's. By this method, the last hole at a charge of +2 is bound hardly more deeply, if at all, than one that traps itself in the perfect crystal, which gains 0.34 eV with its self-interaction avoided. So it may belong or pass to the host, and that charge may not be stable. In such a compound of Pt, HSE06's gap may be too wide as well as too narrow, and the levels' depths err with it. The edges' error also passes into the formation energies of charged states, and of those with a shallow or localised carrier."]}, "run_times": {"this_property": ["Our DFT code, r²SCAN single point (20 atoms, 36 k-points): 13 s on 4 vCPUs (AMD EPYC).", "Our DFT code, HSE06 single point with band energies (20 atoms, 32 k-points, bands at 1 k-point): 1.9 min on 16 vCPUs (AMD EPYC).", "Our DFT code, r²SCAN single point with band energies (20 atoms, 72 k-points, bands at 4 k-points): 22 s on 4 vCPUs (AMD EPYC).", "Our DFT code, r²SCAN DFPT Γ-point phonons, permittivity and Born charges with their ground state (20 atoms, 75 k-points, further k-points of its own for the field's response): 63 s on 16 vCPUs (AMD EPYC).", "pydefect, finite-size charge corrections, 9 runs: 2 s each on 4 vCPUs, summing to 18 s.", "Its runs, timed or not, include those on the perfect crystal, and any on an element, but not those behind its hull of competing phases."]}}